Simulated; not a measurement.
{"formula": "La3MnAlS7", "space_group": "P6_3", "property": "surface energy and band edges", "of": {"face": "(1 1 -2 0)", "terminations": ["La, with LaS2 at 0.67 Å beneath it as cut", "La, with LaS2 at 0.67 Å beneath it as cut"]}, "method": {"name": "r²SCAN on a slab, with HSE06 for the band edges that are marked so", "program": "dft", "known_error": "Magnets with a gap are untested, and on ten faces of other crystals ionisation energies were on average 0.8 eV too low in r²SCAN and 0.4 eV off in HSE06, and up to 1.7 and 1.1 too low."}, "notes": ["Those differ slightly, which adds to the error of any difference between the runs, and can by itself fail a check.", "The slab was started in the crystal's magnetic order, and no other was tried at the face.", "The band edges are the crystal's own, and leave out the face's states in the gap, which either side may hold.", "The moments are sizes, for each element's outermost atoms, however deep those lie. Each is within a sphere whose radius is about 0.4 of its atom's shortest bond, so a change in that bond at the face changes the value by that alone.", "The cut isn't flat, but goes round some atoms.", "The cut breaks 14.8 La–S (2.87 to 3.51 Å) bonds per nm², for the two new faces together.", "The slab's two sides end in the same planes, but their atoms may lie differently, so its energy and stress are their means, and any pair of numbers has one for each.", "The slab's atoms weren't shaken in DFT, so any distortion that orders the orbitals at the face may have been missed. In our tests with a U on six faces whose ions have a choice of orbitals, shaking lowered two surface energies, by 12 and 23%.", "The slab is bare and stoichiometric. A learned potential (PET-OMat) chose its cut and starting positions, from which r²SCAN relaxed it, with its middle held. A reconstruction may have been missed.", "The remaining notes are on the crystal's structure and ground state.", "r²SCAN can choose the wrong magnetic order, or give one to a crystal that really has none."], "caution": "The crystal's structure or ground state is in some doubt; see the notes after the results.", "values": {"mean_surface_energy_J_per_m2": 0.77, "ionisation_energy_eV": [4.09, 4.01], "electron_affinity_eV": [1.96, 1.89], "ionisation_energy_hse06_eV": [4.66, 4.59], "electron_affinity_hse06_eV": [1.66, 1.59], "filled_surface_states_above_valence_top_eV": 0.24, "mean_tensile_surface_stress_averaged_over_directions_N_per_m": 0.3, "outer_atoms_move_out_from_slab_middle_A": [{"La": -0.41}, {"La": -0.4}], "moment_within_spheres_of_topmost_atoms_μB": [{"Mn": 4.14}, {"Mn": 4.2}], "their_moment_within_spheres_in_the_crystal_μB": [{"Mn": 4.24}, {"Mn": 4.24}]}, "structure": {"cell": {"a": 10.261, "c": 6.064}, "sites": [["La", "6c", 0.1377, 0.3749, 0], ["Mn", "2a", 0, 0, 0.2813], ["Al", "2b", "1/3", "2/3", 0.4198], ["S", "2b", "1/3", "2/3", 0.7851], ["S", "6c", 0.0869, 0.2331, 0.5393], ["S", "6c", 0.1033, 0.5843, 0.2739]], "relaxed_in": "r²SCAN", "starting_structure": "a calculated one from the Materials Project", "slab": {"atoms": 96, "thickness_A": 20.5, "surface_cell": {"a": 6.06, "b": 17.77, "gamma": 90.0}}}, "ground_state": {"method": "r²SCAN", "program": "dft", "energy_above_hull_meV_per_atom": 0, "magnetic_order": "antiferromagnetic"}, "notes_on_the_results": {"notes": ["The remaining notes are on the crystal's structure and ground state.", "Without a U, the gap in r²SCAN of a compound with moments on an open d shell can be several times too narrow."]}, "run_times": {"this_property": ["The learned potential PET-OMat, first guess at the structure, which DFT may not use (24 atoms): 11 s on 4 vCPUs (AMD EPYC).", "The learned potential PET-OMat, screening and relaxations of candidate slabs, 6 runs: from 53 s (at most 96 atoms, 1 face) to 4.1 min (at most 96 atoms, 12 faces) on 16 vCPUs, summing to 13 min.", "r²SCAN single point, 19 runs (spin-polarised): from 22 s (24 atoms, 28 k-points) to 5.4 min (72 atoms, 36 k-points, cell with vacuum) on 16 vCPUs (AMD EPYC), summing to 42 min.", "r²SCAN single point (120 atoms, 25 k-points, spin-polarised, cell with vacuum): 30 min on 32 vCPUs (Intel Xeon).", "r²SCAN single point, 3 runs (24 atoms, spin-polarised): from 26 s (16 k-points) to 63 s (24 k-points) on 4 vCPUs (AMD EPYC), summing to 2.2 min.", "r²SCAN relaxation in a fixed cell, 6 runs (spin-polarised, cell with vacuum): from 78 s (48 atoms, 6 k-points, 6 steps) to 5.6 min (72 atoms, 3 k-points, 14 steps) on 16 vCPUs (AMD EPYC), summing to 15 min.", "r²SCAN single point with band energies, 3 runs (8 k-points, bands at 17 k-points, spin-polarised, cell with vacuum): from 4.1 min (72 atoms) to 9.4 min (96 atoms) on 16 vCPUs (AMD EPYC), summing to 19 min.", "r²SCAN single point with band energies (24 atoms, 16 k-points, bands at 1 k-point, spin-polarised): 32 s on 4 vCPUs (AMD EPYC).", "HSE06 single point with band energies (24 atoms, 16 k-points, bands at 3 k-points, spin-polarised): 87 s on 16 vCPUs (AMD EPYC).", "HSE06 single point, 2 runs (48 atoms, 4 k-points, spin-polarised, cell with vacuum): 61 to 63 min each on 16 vCPUs (AMD EPYC).", "HSE06 single point (72 atoms, 2 k-points, spin-polarised, cell with vacuum): 41 min on 32 vCPUs (AMD EPYC).", "r²SCAN single point, 2 runs (96 atoms, 30 k-points, spin-polarised, cell with vacuum): 70 to 73 min each on 32 vCPUs (AMD EPYC).", "Together these used 171 vCPU-hours.", "These runs were for 7 cuts of its faces together."]}}